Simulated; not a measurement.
{"title": "Selective deposition: the packing of a layer of pyridine on amorphous WO₃ with 4.1 OH per nm² (a model of tungsten's native oxide)", "series": [{"series": "Selective deposition: a layer of pyridine on each surface", "what_changes": "the surface"}, {"series": "Selective deposition: a layer of each inhibitor on amorphous WO₃ with 4.1 OH per nm² (a model of tungsten's native oxide)", "what_changes": "the inhibitor"}], "layer": "a layer of C₅H₆N from pyridine, in place of some of the face's H", "equation": "pyridine + H* → C₅H₆N*", "notation": "A star marks what is bound to the surface.", "method": {"slab": "The slab is a free film of fixed area, which a learned potential quenched from the melt, gave three split water molecules on top, and annealed. r²SCAN+rVV10 then relaxed it, and found no lower form in three anneals of 2 ps from 700 K. Its lower part is held, and its back is bare. For this record DFT relaxed all but the 41 held atoms of the slab's 105 (W₂₄H₆O₇₅), in a periodic cell of 13.00 by 13.00 Å at 120° (1.46 nm²) that is 30 Å high.", "dft": "Plane-wave PAW DFT, with a cutoff of 540 eV (around which the plane waves fade out), the Γ point alone, Gaussian smearing of 0.01 eV and a dipole correction. Each gas is one molecule in a box, at the same cutoff. Structures were converged on r²SCAN+rVV10's own forces, nearly always to 0.04 eV/Å, and to 0.1 unless a doubt says otherwise, by our optimiser, in which a learned potential only chooses the next point. Each energy is then a single point with a search for lower electronic states, magnetic ones included. The values in HSE06-D3(BJ), optB88-vdW, rev-vdW-DF2 and ωB97M-V are such single points on r²SCAN+rVV10's structures, and not those methods' own minima or saddles.", "form": "Its form is the product of a first reaction on the clean face: a reaction in which the face's O–H bond parts. Our rule on r²SCAN+rVV10's rates picked it as the likeliest to last, of the forms that were calculated.", "search": "Molecules were added one at a time, from 237 starts in all, which the potential PET-MAD (PET-MAD-S 1.6, learned from r²SCAN without spin), with D3(BJ) added, relaxed and ranked. In that search each took the lowest site that was left, and the earlier ones kept theirs, though DFT may have preferred other sites at each coverage. The best were also annealed from 450 K with a second learned potential. At each listed coverage DFT took a few steps from the best few of each search, and relaxed the lowest. A lower packing may exist.", "warnings": "The optimiser's points go through the program's interface for dynamics, which can warn of a trajectory's energy whenever the search jumps to an unrelated structure. A real change of electronic state at a given structure shows against its single point, and is then listed as a doubt."}, "known_errors": ["This method's transition states missed our check against measurements: r²SCAN+rVV10 put 18 of 19, mostly of small molecules on silicon and metals, lower against the gas than experiments do, and was off by 0.38 eV on average (76% of their mean size, or 3.7 decades in a rate at 250 °C), and rev-vdW-DF2 by 0.30 eV (59%). A second check judged r²SCAN+rVV10's mean errors by pass marks that we fixed beforehand. Its measurements are mostly of small molecules, and its desorptions mostly of weakly bound ones, near 200 K. The 55 free-energy barriers to desorption from metals were 22% off, mostly too high, which passes, but is no better than guessing one value for all (rev-vdW-DF2 was 30% off, mostly too low, and misses). Without Au and Ag r²SCAN+rVV10's error is 32%, which would miss. The 31 on bare oxides and graphite were 18% off, which passes (rev-vdW-DF2 was 29% off, and misses). The 20 prefactors of desorption were 1.5 decades off, mostly too high, which only just passes, but is no better than guessing one value for all. The 16 free-energy barriers to a first reaction on metals were 26% off, mostly too low, which misses (rev-vdW-DF2 was 26% off, mostly too low, and misses). The 14 free-energy barriers to a layer's decomposition on metals were 51% off, mostly too high, which misses, and is no better than guessing one value for all (rev-vdW-DF2 was 50% off, and misses). The worst was four times too high, in a perfect layer that left its fragments no free site, and 3 more layers gave no value. The 10 chances that a precursor reacts at a collision were 4.2 decades off, too high in 8, which misses, and is no better than guessing one value for all (rev-vdW-DF2 was 4.0 decades off, too high in 8, and misses). About half of those references are our estimates from the dose that saturates a face, whereas the calculation is for its best site. The 12 chances that H₂ or CH₄ reacts at a collision with a metal were 1.6 decades off, too high in 12, which passes (rev-vdW-DF2 was 1.0 decades off, too high in 10, and passes). The 43 full layers' densities were 27% off, which misses. On metals the outcome was right for 42 of 43 molecules that react on heating, and 18 of 27 that leave whole, which misses. Another 5 of its slowest cases hadn't ended. No rate was checked for a precursor of Mo, Ru or Hf, on a native oxide, or for any precursor on a layer.", "Of 30 random early layers that were searched again, twice as hard and from another seed, 28 (nine on conductors) were compared in r²SCAN+rVV10, as the other two had since been given another form. The full layer's count changed in 10 (36%), by one molecule in seven and by two in three, so its density is rough. At the same coverage the mean energy of adding moved by 0.05 eV on average (4% of its mean size), either way. The first molecule's moved by over 0.1 eV in five, and by 0.69 eV (32%) at most.", "This is one patch of 1.5 nm² of one glass, whose sites differ from each other and from other patches'. All of its W is W(VI), where a real native oxide has lower oxides and the metal beneath it, which can take or give electrons.", "Every molecule takes one form, that of the first on the clean face, and counts only if it lies about as close to the face as that. Later reactions, such as further bonds to the face or cross-links, are left out, as are the barriers to adding each molecule. The cell holds a whole number of molecules, so the density comes in steps of 0.68 per nm². A real layer has disorder and gaps that so small a cell can't show.", "Energies are electronic ones, extrapolated to no smearing, with no zero-point, thermal or entropy terms and no spin–orbit coupling. They hold for this slab and coverage, and the slab's size wasn't varied for this case.", "These are calculated steps on ideal slabs, and no forecast of whether or where a film grows, even where the methods agree. A rule that we built on such steps called 22 of 50 published cases of selective deposition rightly (44%), where always saying “no selectivity” gets 25."], "doubts": ["Some of these results are doubtful; see the notes after them."], "coverages": {"about": "An energy of adding is the equation's, for each molecule that was added since the row before, and is negative where that is favourable. Heights are those of each molecule's top atom above the clean face's four highest heavy atoms. The hidden share and the widest opening (a circle's diameter) are of the molecules' van der Waals spheres, seen from straight above. The spacing is the mean distance to the nearest molecule's foot. Charges are Bader's, for each molecule's largest fragment. All but the energies are r²SCAN+rVV10's.", "in_order": [{"molecules": 0, "per_nm2": 0.0, "protons_on_the_face": {"O–H": 6}, "dipole_e_Å": 0.36, "levels_from_the_vacuum_eV": {"highest_filled": -8.19, "lowest_empty": -5.36}}, {"molecules": 1, "per_nm2": 0.7, "energy_of_adding_eV": {"r²SCAN+rVV10": -1.38, "rev-vdW-DF2": -1.32, "optB88-vdW": -1.51, "HSE06-D3(BJ)": -1.32, "ωB97M-V": -1.32}, "bonds_to_the_face": "none", "hydrogen_bonds": {"its N–H to the face's O": {"for_each_molecule": 1.0, "mean_Å": 1.67}}, "heights_Å": [1.7], "spacing_Å": 13.0, "hidden_share": 0.23, "widest_opening_Å": 7.7, "charge_e": 0.92, "protons_on_the_face": {"O–H": 5}, "dipole_e_Å": 1.31, "levels_from_the_vacuum_eV": {"highest_filled": -6.99, "lowest_empty": -4.21}}, {"molecules": 2, "per_nm2": 1.4, "is": "the full layer", "bonds_to_the_face": "none", "hydrogen_bonds": {"its N–H to the face's O": {"for_each_molecule": 1.0, "mean_Å": 1.51}}, "heights_Å": [2.7, 3.3], "spacing_Å": 5.3, "hidden_share": 0.38, "widest_opening_Å": 6.6, "charge_e": 0.87, "protons_on_the_face": {"O–H": 4}, "dipole_e_Å": 2.09, "levels_from_the_vacuum_eV": {"highest_filled": -5.97, "lowest_empty": -3.25}}, {"molecules": 3, "per_nm2": 2.0, "is": "one more than the full layer", "bonds_to_the_face": "none", "hydrogen_bonds": {"the face's O–H to its N": {"for_each_molecule": 0.3, "mean_Å": 1.6}, "its N–H to the face's O": {"for_each_molecule": 0.7, "mean_Å": 1.72}}, "formulas_after_protons_moved": {"C₅H₅N": 1, "C₅H₆N": 2}, "heights_Å": [3.6, 3.7, 3.7], "spacing_Å": 5.9, "hidden_share": 0.53, "widest_opening_Å": 4.2, "charge_e": 0.63, "protons_on_the_face": {"O–H": 4}, "dipole_e_Å": 2.68, "levels_from_the_vacuum_eV": {"highest_filled": -5.29, "lowest_empty": -2.51}}]}, "full_layer": {"criterion": "By our own criterion the layer is full once further molecules would each gain over 0.5 eV less than the first, on average. That is the least limit that we use.", "molecules": 2, "per_nm2": 1.4, "count_by_each_method_among_the_listed_coverages": {"r²SCAN+rVV10": 2, "rev-vdW-DF2": 2, "optB88-vdW": 2, "HSE06-D3(BJ)": 3, "ωB97M-V": 3}}, "values": [{"quantity": "the energy of adding the first molecule", "eV": {"r²SCAN+rVV10": -1.38, "rev-vdW-DF2": -1.32, "optB88-vdW": -1.51, "HSE06-D3(BJ)": -1.32, "ωB97M-V": -1.32}, "agreement": "The slab's 5 methods with dispersion agree on the sign, and span 0.19 eV, or 14% of r²SCAN+rVV10's value."}, {"quantity": "the mean energy of adding a molecule, up to the full layer", "eV": {"r²SCAN+rVV10": -1.22, "rev-vdW-DF2": -1.16, "optB88-vdW": -1.33, "HSE06-D3(BJ)": -1.2, "ωB97M-V": -1.15}, "agreement": "The slab's 5 methods with dispersion agree on the sign, and span 0.18 eV, or 15% of r²SCAN+rVV10's value."}], "notes": ["HSE06-D3(BJ)'s values are less sure, since the program warned of the clean slab, the cell with 1 molecule, the cell with 2 molecules, the cell with 3 molecules and the layer with a hole (dispersion reference change)."], "structure": {"about": "The full layer as r²SCAN+rVV10 relaxed it, in Å, without the hydrogens on carbon. The vacuum lies along +z.", "cell_in_the_plane": [[13.0, 0.0], [-6.5, 11.26]], "molecules": ["H 7.29 0.72 16.92; C 7.03 -2.50 18.97; C 5.92 -1.99 18.30; C 6.07 -0.83 17.57; N 7.25 -0.21 17.52; C 8.34 -0.68 18.13; C 8.26 -1.85 18.88", "H -1.42 6.79 16.03; C -2.90 5.40 19.22; C -3.71 6.09 18.33; C -3.15 6.60 17.18; N -1.85 6.43 16.93; C -1.04 5.75 17.77; C -1.55 5.23 18.94"]}, "notes_on_the_results": {"doubts": ["By r²SCAN+rVV10 this form wouldn't be taken up in 100 s at 100 Pa and then stay for a second, between 100 and 300 °C, so the layer may not form.", "The layer that we call full hides 38% of the face, not counting the face's own groups, and has an opening 6.6 Å wide. One more molecule can be added, and only our criterion on its energy stops the layer there.", "D3's coefficients for W switch near these structures, by a step of about 0.13 eV for each such atom, so HSE06-D3(BJ)'s values are less sure."]}, "run_times": ["search for a layer's packing with the learned potential PET-MAD and D3(BJ), 7 runs (117 to 189 atoms): 4 to 712 s each on 32 vCPUs (AMD EPYC, Intel Xeon).", "r²SCAN+rVV10 relaxation, with the learned potential PET-MAD choosing the steps, 11 runs (105 to 171 atoms): 28 to 761 s each on 16 vCPUs (AMD EPYC, Intel Xeon).", "r²SCAN+rVV10 single point, with a search for lower electronic states, 10 runs (105 to 171 atoms): 113 to 461 s each on 16 vCPUs (AMD EPYC, Intel Xeon).", "anneals by molecular dynamics, and relaxations with a learned potential, and not DFT, 6 runs (116 to 171 atoms): 58 to 202 s each on one shared H100.", "r²SCAN+rVV10 start of a relaxation, with the learned potential PET-MAD choosing the steps, 27 runs (116 to 171 atoms): 60 to 551 s each on 16 vCPUs (AMD EPYC, Intel Xeon).", "r²SCAN+rVV10 relaxation of a molecule in the DFT code, with the learned potential PET-MAD choosing the steps (11 atoms): 25 s on 8 vCPUs (AMD EPYC).", "r²SCAN+rVV10 single point of a molecule in the DFT code, with a search for lower electronic states (11 atoms): 41 s on 8 vCPUs (AMD EPYC).", "search for a layer's weakest molecule with the learned potential PET-MAD and D3(BJ) (129 atoms): 65 s on 16 vCPUs (AMD EPYC).", "rev-vdW-DF2 single point, with a search for lower electronic states, 5 runs (105 to 138 atoms): 58 to 118 s each on 16 vCPUs (AMD EPYC, Intel Xeon).", "optB88-vdW single point, with a search for lower electronic states, 5 runs (105 to 138 atoms): 54 to 209 s each on 16 vCPUs (AMD EPYC, Intel Xeon).", "HSE06-D3(BJ) single point, with a search for lower electronic states (105 atoms): 17 s on one H200.", "ωB97M-V single point, with a search for lower electronic states (105 atoms): 54 s on one H200.", "HSE06-D3(BJ) single point, with a search for lower electronic states, 4 runs (116 to 138 atoms): 745 to 1,251 s each on 16 vCPUs (Intel Xeon).", "ωB97M-V single point, with a search for lower electronic states, 4 runs (116 to 138 atoms): 1,679 to 5,480 s each on 16 vCPUs (AMD EPYC, Intel Xeon).", "rev-vdW-DF2 single point of a molecule in the DFT code, with a search for lower electronic states (11 atoms): 12 s on 8 vCPUs (AMD EPYC).", "optB88-vdW single point of a molecule in the DFT code, with a search for lower electronic states (11 atoms): 18 s on 8 vCPUs (AMD EPYC).", "HSE06-D3(BJ) single point of a molecule in the DFT code, with a search for lower electronic states (11 atoms): 22 s on 8 vCPUs (AMD EPYC).", "ωB97M-V single point of a molecule in the DFT code, with a search for lower electronic states (11 atoms): 46 s on 8 vCPUs (AMD EPYC)."]}